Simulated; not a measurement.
{"formula": "Rh2BiSb", "space_group": "P-6m2", "property": "electric field gradients and quadrupole couplings", "method": {"name": "r²SCAN", "program": "dft", "known_error": "In our tests on 74 crystals, 83 quadrupole couplings of various elements lay typically 10% from the measured ones, and within 25% four times in five, though small ones can be far off."}, "notes": ["The gradients are for atoms at rest. Vzz is the tensor's principal value of largest size. A coupling is the size of eQVzz/h, for the isotope's tabulated quadrupole moment Q (Stone, IAEA, INDC(NDS)-0833, 2021, and for Bi arXiv:2503.19488). The gradients are calculated with harder PAW data than usual, which can change the gradients at elements other than Bi by about a tenth.", "Spin–orbit coupling is left out, which can move the gradients at and beside Bi and Sb. In our tests it moved some heavy elements' by next to nothing, and Bi's in Bi₂Se₃ by over half."], "caution": "Some of these results are doubtful; see the notes after them.", "values": {"sites": {"Rh": {"Vzz_1e21_V_per_m2": -3.77, "asymmetry": 0.0}, "Bi": {"Vzz_1e21_V_per_m2": 24.3, "asymmetry": 0.0, "Vzz_axis": "along c", "isotope": "209Bi", "quadrupole_coupling_size_MHz": 248, "highest_NQR_line_MHz": 41.3}, "Sb": {"Vzz_1e21_V_per_m2": 8.19, "asymmetry": 0.0, "isotope": "121Sb", "quadrupole_coupling_size_MHz": 108, "highest_NQR_line_MHz": 32.3}}}, "structure": {"cell": {"a": 4.049, "c": 5.659}, "sites": [["Rh", "2g", 0, 0, 0.2577], ["Bi", "1c", "1/3", "2/3", 0], ["Sb", "1f", "2/3", "1/3", 0.5]], "relaxed_in": "r²SCAN", "starting_structure": "a calculated one, made by putting other elements into a structure from the Materials Project or the Crystallography Open Database and relaxing it with the learned potential PET-OMat"}, "ground_state": {"method": "r²SCAN", "program": "dft", "energy_above_hull_meV_per_atom": 21, "magnetic_order": "none"}, "notes_on_the_results": {"notes": ["By Löwdin's projections, Bi's p orbital along the axis of Vzz holds 0.99 electrons, and the two across it 1.07 each on average. These counts move charge from anions to cations, so they compare only between sites with like neighbours, and to about 0.03 electron. In our tests an imbalance of under 0.2 electron followed the gradient poorly.", "At Rh and Sb, a coarser mesh of k-points may change the gradient by up to a quarter, or by 0.04 × 10²¹ V/m² where it is small.", "The remaining notes are on the crystal's structure and ground state.", "The crystal lies 21 meV per atom above another structure of this formula, one from our own calculations in space group P2_1/m."]}, "run_times": {"this_property": ["r²SCAN single point with electric field gradients (4 atoms, 15,680 k-points, 800 eV cutoff): 34 s on 16 vCPUs (AMD EPYC).", "r²SCAN single point with electric field gradients (4 atoms, 6,000 k-points, 800 eV cutoff): 44 s on 4 vCPUs (AMD EPYC).", "r²SCAN single point (4 atoms, 3,468 k-points): 17 s on 4 vCPUs (AMD EPYC).", "Together these used 13 vCPU-minutes."]}}